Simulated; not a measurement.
{"material": "amorphous Sn₅₁Ga₃₅W₁₄ oxide", "family": "amorphous oxide semiconductors", "design": {"base": "Sn", "second": "Ga", "second_percent": 35, "third": "W", "third_percent": 14, "fourth": null, "fourth_percent": 0}, "nominal_atomic_percent": {"Ga": 11.8, "O": 66.27, "Sn": 17.2, "W": 4.72}, "method": "One cell of this glass, which learned potentials quenched from the melt and DFT then relaxed. One cell's values scatter about the glass's. Springs kept the hot anions from pairing. So fast a quench leaves more disorder than a real glass has, and the composition may really crystallise or unmix. VASP then calculated the cells in r²SCAN+rVV10 at one k-point, without spin. A cell counts as relaxed if no force is over 0.15 eV/Å. A learned potential proposes how the ions follow a strain or a field, and directions in which it slides are pinned. That can leave one cell's modulus a fifth too high. The moduli are Voigt's averages, an upper bound. Neighbours are counted within 1.32 times the cation's usual distance to its three nearest anions, and their means are over the cations. The mean bond length averages each kind of bond's median. The formation energy is from the elements' crystals and molecules, whose runs had their own cutoff and k-meshes, with no correction. The electrons' responses are plain r²SCAN's. ε∞ is from our DFT code, by perturbation theory on a 3×3×3 mesh, with the cells as VASP had relaxed them. The ions' part of κ is VASP's, with Born charges from a finite field at one k-point. The spectrum is VASP's, of independent electrons on a 3×3×3 mesh, with the empty bands raised by HSE06's shift. Tauc's line is fitted where α is 30,000 to 200,000 per cm, and no gap is given where it ends well below the cells' lowest transitions. The index is at 633 nm, from our DFT code's ε∞, with that spectrum's dispersion.", "check_against_measurements": {"summary": "Against measurements on dense films and bulk glasses of oxides and oxynitrides, this method's mean error, and its root-mean-square error in a change, were: density 1% low and 5% (45 cases); Young's modulus 18% low and 21% (29 cases); index 1% high and 3% (34 cases); dielectric constant κ 3% low and 37% (76 cases); Tauc gap 13% low and 23% (31 cases, and 1 with no value). Over amorphous materials of all sorts, they were 1% high and 2% for 50 bond lengths, and 1% high and 13% for 53 coordination numbers. No formation energy or thermal conductivity was compared. Those cases had ε∞ from VASP's finite field at one k-point, so the index and κ with our DFT code's ε∞ haven't been compared with measurements.", "properties": {"density": {"bar": "met", "least_change_taken_as_resolved": "12%"}, "Young's modulus": {"bar": "missed, with an error in a change of 21% (23% among films), against a bar of 11% and 64% for predicting no change", "least_change_taken_as_resolved": "26%"}, "refractive index": {"bar": "missed, with an error in a change of 4.1% among films, against a bar of 3.5% and 19% for predicting no change", "least_change_taken_as_resolved": "7%"}, "dielectric constant κ": {"bar": "missed, with an error in a change of 37% (45% among films), against a bar of 15% and 90% for predicting no change", "least_change_taken_as_resolved": "57%"}, "mean bond length": {"bar": "missed, with an error in a change of 2.7% among films, against a bar of 2% and 22% for predicting no change", "least_change_taken_as_resolved": "4%"}, "mean coordination number": {"bar": "missed, with an error in a change of 13% (15% among films), against a bar of 10% and 69% for predicting no change", "least_change_taken_as_resolved": "17%"}}}, "atoms_in_the_cell": {"Ga": 12, "O": 67, "Sn": 17, "W": 5}, "density_g_per_cm3": 6.491, "youngs_modulus_gpa": 107.43, "mean_coordination": 5.559, "mean_bond_length_angstrom": 1.989, "formation_energy_ev_per_atom": -1.889, "static_dielectric_constant": 15.311, "refractive_index": 2.09, "tauc_gap_ev": 3.267, "bulk_modulus_gpa": 97.12, "shear_modulus_gpa": 40.828, "electronic_dielectric_constant": 4.181, "hse06_gap_between_levels_at_gamma_ev": 2.535, "failures": [], "structure_from_the_learned_potential": {"cubic_cell_side_angstrom": 10.801, "positions_angstrom": {"Ga": [[5.478, 2.976, 6.623], [4.779, 10.119, 0.361], [10.502, 9.392, 2.652], [3.4, 7.322, 3.011], [7.867, 1.378, 7.073], [2.219, 5.257, 5.719], [5.215, 5.691, 4.39], [9.918, 1.907, 9.119], [6.716, 0.937, 2.386], [1.213, 8.206, 7.975], [2.207, 2.396, 0.961], [6.161, 8.665, 2.407]], "O": [[2.281, 8.117, 6.497], [2.83, 10.797, 8.006], [1.8, 4.162, 4.291], [0.952, 1.609, 8.917], [6.896, 6.88, 8.867], [0.399, 5.653, 6.089], [0.795, 9.179, 9.578], [6.323, 2.1, 8.162], [8.396, 1.72, 2.757], [3.334, 6.45, 4.722], [6.949, 10.11, 3.383], [2.704, 4.074, 0.298], [9.365, 10.267, 1.48], [5.384, 3.528, 0.265], [6.614, 10.699, 6.514], [3.069, 9.386, 10.781], [2.483, 8.809, 3.495], [7.868, 4.297, 9.129], [6.164, 6.017, 0.797], [7.132, 2.621, 5.749], [4.553, 0.924, 4.102], [8.935, 5.845, 0.02], [8.747, 8.752, 10.003], [0.255, 9.961, 7.174], [2.224, 0.022, 5.044], [4.191, 5.7, 9.843], [0.325, 4.418, 9.742], [10.345, 7.509, 7.732], [8.88, 4.513, 2.325], [9.321, 2.8, 7.603], [8.952, 0.522, 5.621], [7.918, 7.645, 4.609], [9.735, 3.533, 4.628], [5.93, 0.805, 0.761], [0.22, 3.114, 1.832], [2.745, 2.026, 2.622], [4.547, 3.971, 5.183], [4.52, 9.783, 2.391], [5.804, 4.651, 7.39], [3.335, 5.85, 7.282], [1.782, 6.769, 9.337], [7.883, 7.791, 1.893], [4.198, 1.58, 6.545], [6.106, 2.613, 3.007], [0.215, 0.336, 3.344], [5.27, 7.273, 3.244], [3.409, 1.268, 10.715], [4.639, 8.48, 7.95], [3.195, 6.711, 1.297], [8.617, 5.538, 6.654], [10.066, 6.315, 3.917], [8.363, 8.655, 6.795], [0.792, 1.914, 6.084], [5.549, 6.803, 5.919], [5.223, 10.763, 9.336], [6.97, 5.089, 4.064], [8.814, 0.5, 8.572], [4.366, 4.755, 2.596], [4.458, 9.313, 5.512], [3.637, 3.045, 8.674], [0.4, 5.479, 1.407], [5.96, 8.696, 0.538], [0.99, 0.955, 0.633], [10.116, 9.036, 4.573], [9.451, 2.6, 10.796], [1.699, 3.934, 7.32], [0.57, 8.111, 1.726]], "Sn": [[4.827, 10.549, 7.402], [8.23, 6.316, 3.096], [10.091, 1.274, 1.726], [0.154, 0.072, 5.36], [0.152, 4.565, 3.284], [2.481, 4.78, 9.147], [9.661, 7.192, 5.824], [7.845, 9.665, 5.149], [9.452, 9.374, 8.329], [4.169, 2.894, 3.536], [1.945, 0.048, 9.888], [7.813, 3.242, 3.941], [5.157, 1.951, 9.837], [1.789, 7.817, 0.263], [7.481, 7.488, 10.712], [2.361, 1.926, 7.399], [10.579, 3.73, 6.442]], "W": [[4.632, 5.115, 0.703], [10.06, 4.504, 0.371], [4.021, 7.438, 6.659], [7.314, 5.389, 7.952], [3.611, 10.18, 4.124]]}}, "structure_relaxed_by_dft": {"cubic_cell_side_angstrom": 10.743, "positions_angstrom": {"Ga": [[5.429, 2.978, 6.62], [4.729, 10.078, 0.347], [10.458, 9.316, 2.657], [3.349, 7.318, 2.99], [7.813, 1.376, 7.04], [2.322, 5.116, 5.677], [5.187, 5.682, 4.334], [9.838, 1.893, 9.099], [6.608, 0.956, 2.41], [1.217, 8.158, 7.919], [2.156, 2.367, 0.975], [6.134, 8.647, 2.375]], "O": [[2.271, 8.088, 6.44], [2.781, 10.714, 7.958], [1.918, 4.075, 4.178], [0.929, 1.599, 8.882], [6.913, 6.883, 8.775], [0.487, 5.615, 5.919], [0.759, 9.108, 9.527], [6.305, 2.12, 8.14], [8.322, 1.691, 2.768], [3.317, 6.441, 4.69], [6.882, 10.069, 3.391], [2.688, 4.051, 0.323], [9.282, 10.174, 1.507], [5.355, 3.51, 0.296], [6.557, 10.643, 6.483], [3.031, 9.302, 10.714], [2.431, 8.818, 3.453], [7.849, 4.3, 9.131], [6.165, 5.986, 0.807], [7.08, 2.63, 5.72], [4.577, 0.953, 4.146], [8.913, 5.872, 0.024], [8.754, 8.704, 9.979], [0.247, 9.914, 7.141], [2.22, 0.062, 5.07], [4.189, 5.658, 9.786], [0.3, 4.354, 9.679], [10.302, 7.423, 7.661], [8.801, 4.465, 2.268], [9.242, 2.784, 7.58], [8.884, 0.512, 5.579], [7.899, 7.591, 4.578], [9.698, 3.519, 4.589], [5.92, 0.815, 0.737], [0.244, 3.076, 1.827], [2.791, 1.871, 2.587], [4.44, 3.99, 5.218], [4.487, 9.797, 2.355], [5.808, 4.662, 7.353], [3.343, 5.804, 7.248], [1.766, 6.704, 9.274], [7.859, 7.782, 1.881], [4.15, 1.58, 6.526], [6.027, 2.648, 3.004], [0.226, 0.343, 3.33], [5.232, 7.26, 3.197], [3.377, 1.248, 10.651], [4.62, 8.438, 7.902], [3.174, 6.665, 1.28], [8.684, 5.44, 6.605], [10.031, 6.274, 3.826], [8.31, 8.587, 6.767], [0.741, 1.949, 6.051], [5.547, 6.77, 5.878], [5.194, 10.709, 9.269], [6.946, 5.074, 4.063], [8.744, 0.484, 8.538], [4.34, 4.744, 2.618], [4.439, 9.249, 5.432], [3.619, 3.028, 8.622], [0.419, 5.437, 1.395], [5.913, 8.647, 0.502], [0.95, 0.903, 0.638], [10.132, 8.96, 4.572], [9.352, 2.575, 0.036], [1.668, 3.92, 7.292], [0.552, 8.014, 1.728]], "Sn": [[4.769, 10.484, 7.35], [8.184, 6.275, 3.042], [9.999, 1.242, 1.727], [0.146, 0.095, 5.338], [0.207, 4.528, 3.277], [2.47, 4.739, 9.102], [9.675, 7.172, 5.736], [7.759, 9.602, 5.144], [9.398, 9.309, 8.285], [4.075, 2.906, 3.556], [1.913, 0.028, 9.838], [7.764, 3.231, 3.912], [5.14, 1.945, 9.803], [1.746, 7.744, 0.25], [7.453, 7.467, 10.648], [2.31, 1.905, 7.356], [10.454, 3.794, 6.44]], "W": [[4.61, 5.109, 0.716], [9.981, 4.479, 0.382], [4.005, 7.395, 6.603], [7.337, 5.367, 7.902], [3.581, 10.178, 4.083]]}}, "run_times": ["r²SCAN response to a field in our DFT code, 4 runs (100 to 101 atoms): 30 to 33 s each on one H100."]}